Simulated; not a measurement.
{"material": "amorphous B₀.₈Ti₀.₂O₁.₁₆N₀.₂₉ on GaN", "family": "amorphous insulators on GaN and silicon carbide", "design": {"channel": "GaN", "host": "B", "guest": "Ti", "share": 0.2, "nitrogen": 0.2}, "what": "one cell of amorphous B₀.₈Ti₀.₂O₁.₁₆N₀.₂₉", "formula": "Ti11B44N16O64", "method": "Quenched from the melt with the learned potential PET-MAD, which also gave the vibrations, and relaxed with its cell in r²SCAN (our DFT code). The gap with vibrations is from one snapshot, so its difference from the gap at rest is noisy. A gap is at Γ. It passes over one filled level for every 20 anions, and up to as many empty ones that are spread over fewer than ten atoms. The optical permittivity is from r²SCAN in VASP.", "check_against_measurements": {"summary": "Barriers for holes were compared with 18 photoemission values from three groups, mostly of simple oxides on GaN. A change of insulator within one group's values was 0.63 eV off, against 1.03 eV for predicting no change, but among the metal oxides alone it was hardly better than predicting no change. Barriers for electrons failed the same check (1.6 eV off, no better than no change), and oxynitrides, the interface's own dipole and the other properties are unchecked.", "properties": {"barrier for holes": {"bar": "missed, with an error in a change of 0.63 eV, where 0.5 was allowed and predicting no change gives 1.03", "least_change_taken_as_resolved": "0.65 eV"}}, "failed": {"barrier for electrons": "an error in a change of 1.63 eV, against a bar of 0.50 and 1.60 for predicting no change"}}, "known_limit": "Against 12 measured cases on GaN and SiC, ten of this method's conduction edges were within about 0.8 eV, as often high as low. MgO's was about 3 eV too low, and that of an oxide of Al and Ti 1.5 eV too high. So a change in the barrier for electrons between insulators was no better than predicting none.", "caveats": ["By our own rule, a cell is partly crystallised if its cations' strongest Bragg peak is over half a perfect crystal's. Glassy ones have 0.15 to 0.4 of it, and some lie between.", "The hybrid's gaps of these glasses can miss those of real films by about 2 eV either way. Silica's is 9.9 eV against a measured 8.9 (Afanas'ev and Stesmans, 2000), and MgO's barriers on GaN are 2.3 eV for holes and 0.1 for electrons, against a measured 1.2 and 2.8 (Supardan and colleagues, 2019)."], "quench_ps": 14.7, "partly_crystallised": false, "density_g_cm3": 1.906, "optical_permittivity_zz": 2.693, "gap_ev": {"r2scan": 3.102, "hse06": 4.193, "dielectric_dependent_pbe0": 6.088, "dielectric_dependent_pbe0_with_vibrations": 5.858}, "cations": {"B": {"anions_around": 2.932, "median_bond_angstrom": 1.373}, "Ti": {"anions_around": 4.636, "median_bond_angstrom": 1.867}}, "largest_force_left_ev_angstrom": 0.049, "structure_from_learned_potential": {"lattice_angstrom": [[12.428, 0.0, 0.0], [0.0, 12.428, 0.0], [0.0, 0.0, 12.428]], "sites_fractional": [["B", 0.5472, 0.6183, 0.1853], ["O", 0.2718, 0.4363, 0.524], ["O", 0.7756, 0.6009, 0.8684], ["B", 0.6837, 0.2895, 0.1108], ["O", 0.2206, 0.216, 0.7637], ["N", 0.9435, 0.5465, 0.1288], ["O", 0.0589, 0.3932, 0.3889], ["O", 0.9552, 0.5773, 0.3689], ["B", 0.9132, 0.1966, 0.3098], ["B", 0.1589, 0.9498, 0.1339], ["O", 0.2781, 0.6804, 0.1987], ["O", 0.9744, 0.1656, 0.045], ["O", 0.2375, 0.7783, 0.4688], ["O", 0.9085, 0.4904, 0.9451], ["B", 0.694, 0.9177, 0.1307], ["O", 0.817, 0.0823, 0.1198], ["O", 0.8547, 0.2653, 0.8701], ["B", 0.1619, 0.8227, 0.4024], ["Ti", 0.4808, 0.0026, 0.165], ["O", 0.6057, 0.7131, 0.1801], ["N", 0.8418, 0.415, 0.491], ["O", 0.104, 0.9823, 0.2218], ["B", 0.7134, 0.7367, 0.1894], ["B", 0.2569, 0.3527, 0.9803], ["B", 0.3734, 0.202, 0.1435], ["B", 0.3246, 0.8744, 0.8406], ["B", 0.4143, 0.0977, 0.9719], ["B", 0.3797, 0.7012, 0.9152], ["O", 0.2566, 0.2673, 0.5945], ["O", 0.1382, 0.0473, 0.869], ["B", 0.4484, 0.8445, 0.3411], ["O", 0.6954, 0.3701, 0.8687], ["B", 0.7678, 0.3053, 0.9222], ["O", 0.5208, 0.8881, 0.4107], ["Ti", 0.009, 0.9615, 0.3289], ["O", 0.6777, 0.7651, 0.8981], ["B", 0.427, 0.2877, 0.9552], ["O", 0.1529, 0.7845, 0.2985], ["O", 0.4328, 0.8895, 0.2414], ["B", 0.9421, 0.4622, 0.0482], ["Ti", 0.864, 0.5539, 0.2644], ["O", 0.8598, 0.7618, 0.5576], ["B", 0.6866, 0.6576, 0.9001], ["B", 0.2113, 0.7676, 0.2076], ["B", 0.9161, 0.0722, 0.0679], ["Ti", 0.9808, 0.4783, 0.483], ["O", 0.3666, 0.6022, 0.6861], ["N", 0.2516, 0.8915, 0.9297], ["O", 0.5327, 0.295, 0.9276], ["N", 0.7962, 0.6961, 0.2558], ["O", 0.4345, 0.0041, 0.0257], ["B", 0.3547, 0.6712, 0.1199], ["B", 0.5882, 0.3737, 0.875], ["N", 0.3988, 0.1998, 0.028], ["O", 0.446, 0.6147, 0.1403], ["N", 0.3869, 0.2953, 0.4424], ["N", 0.0231, 0.2783, 0.7761], ["O", 0.6699, 0.1987, 0.1725], ["O", 0.9406, 0.2486, 0.216], ["O", 0.5821, 0.6846, 0.7034], ["O", 0.2122, 0.5051, 0.356], ["B", 0.3705, 0.0564, 0.7695], ["B", 0.8297, 0.3604, 0.3867], ["O", 0.8605, 0.3812, 0.7189], ["O", 0.8062, 0.4207, 0.2975], ["N", 0.3333, 0.7256, 0.0174], ["N", 0.9187, 0.6847, 0.9779], ["Ti", 0.3591, 0.4831, 0.7648], ["N", 0.6403, 0.0085, 0.1534], ["B", 0.5215, 0.5566, 0.8823], ["B", 0.7136, 0.1017, 0.1478], ["Ti", 0.1116, 0.1943, 0.8663], ["O", 0.3256, 0.6088, 0.4657], ["B", 0.1857, 0.9875, 0.9475], ["Ti", 0.1373, 0.3486, 0.6897], ["N", 0.5315, 0.4601, 0.8163], ["O", 0.4153, 0.5918, 0.8929], ["B", 0.9115, 0.3113, 0.7859], ["O", 0.8253, 0.8833, 0.9004], ["O", 0.5984, 0.6029, 0.9412], ["N", 0.384, 0.776, 0.8296], ["O", 0.7505, 0.8272, 0.734], ["O", 0.9517, 0.9726, 0.0443], ["N", 0.5222, 0.3593, 0.2936], ["O", 0.3407, 0.9528, 0.7631], ["O", 0.3979, 0.7505, 0.3662], ["Ti", 0.7173, 0.7307, 0.6307], ["O", 0.625, 0.4049, 0.6418], ["B", 0.2635, 0.8201, 0.0219], ["B", 0.5401, 0.8352, 0.5071], ["B", 0.3134, 0.3327, 0.5132], ["B", 0.7535, 0.8278, 0.8432], ["O", 0.3037, 0.2704, 0.1914], ["B", 0.2701, 0.5165, 0.4485], ["O", 0.4159, 0.1224, 0.2074], ["O", 0.6409, 0.7986, 0.5257], ["O", 0.2601, 0.4126, 0.0713], ["B", 0.8916, 0.7712, 0.2432], ["B", 0.5356, 0.4215, 0.6982], ["O", 0.0567, 0.4159, 0.6001], ["B", 0.9471, 0.657, 0.0878], ["O", 0.1758, 0.2843, 0.9621], ["N", 0.2075, 0.8447, 0.1206], ["O", 0.3511, 0.3581, 0.9145], ["B", 0.8705, 0.5942, 0.9262], ["O", 0.9702, 0.3561, 0.0612], ["N", 0.7472, 0.8281, 0.1157], ["O", 0.7538, 0.2762, 0.0259], ["B", 0.9303, 0.6894, 0.561], ["B", 0.2401, 0.3558, 0.1651], ["O", 0.0947, 0.9026, 0.4354], ["O", 0.4336, 0.395, 0.6689], ["B", 0.579, 0.4204, 0.2223], ["O", 0.5939, 0.5321, 0.2298], ["O", 0.9457, 0.0951, 0.3365], ["B", 0.2858, 0.1966, 0.6758], ["O", 0.9057, 0.8599, 0.3072], ["O", 0.2191, 0.4464, 0.7667], ["O", 0.3617, 0.1199, 0.6776], ["Ti", 0.8878, 0.8353, 0.03], ["O", 0.7628, 0.587, 0.6324], ["B", 0.1417, 0.4247, 0.3261], ["Ti", 0.4485, 0.7257, 0.692], ["O", 0.1716, 0.0226, 0.0515], ["Ti", 0.7698, 0.4444, 0.6233], ["O", 0.9995, 0.6152, 0.5685], ["B", 0.3189, 0.7125, 0.4319], ["O", 0.6336, 0.3826, 0.1296], ["O", 0.4091, 0.1041, 0.8616], ["N", 0.9584, 0.7542, 0.1514], ["O", 0.1552, 0.3797, 0.2273], ["O", 0.4564, 0.8172, 0.5771], ["B", 0.4557, 0.3275, 0.3683], ["O", 0.8497, 0.2515, 0.3821], ["B", 0.9603, 0.2586, 0.1094]]}, "structure_after_r2scan": {"lattice_angstrom": [[12.204, 0.464, 0.658], [0.464, 12.299, 0.343], [0.658, 0.343, 13.122]], "sites_fractional": [["B", 0.5448, 0.6044, 0.1772], ["O", 0.2975, 0.4192, 0.5251], ["O", 0.7867, 0.5938, 0.8718], ["B", 0.6781, 0.2718, 0.0723], ["O", 0.2612, 0.2088, 0.7703], ["N", 0.9168, 0.5328, 0.1372], ["O", 0.1119, 0.429, 0.3875], ["O", 0.9501, 0.5796, 0.3505], ["B", 0.8934, 0.1952, 0.3396], ["B", 0.1327, 0.9464, 0.1351], ["O", 0.2915, 0.6833, 0.2009], ["O", 0.9447, 0.1483, 0.0946], ["O", 0.2239, 0.7886, 0.4603], ["O", 0.9034, 0.4764, 0.965], ["B", 0.661, 0.9091, 0.1403], ["O", 0.7781, 0.0754, 0.1616], ["O", 0.8927, 0.2666, 0.8537], ["B", 0.1439, 0.818, 0.3976], ["Ti", 0.4404, 0.996, 0.1751], ["O", 0.5822, 0.7044, 0.1933], ["N", 0.878, 0.4298, 0.5027], ["O", 0.0699, 0.9747, 0.2223], ["B", 0.6894, 0.7301, 0.1983], ["B", 0.2404, 0.3589, 0.9634], ["B", 0.3547, 0.2099, 0.1294], ["B", 0.3223, 0.8794, 0.8508], ["B", 0.4161, 0.0878, 0.9786], ["B", 0.3742, 0.6951, 0.9149], ["O", 0.2999, 0.2539, 0.6005], ["O", 0.1319, 0.061, 0.8782], ["B", 0.4415, 0.8313, 0.3547], ["O", 0.7087, 0.3466, 0.8495], ["B", 0.789, 0.2883, 0.9012], ["O", 0.5173, 0.8725, 0.4078], ["Ti", 0.9706, 0.9499, 0.3297], ["O", 0.6707, 0.7582, 0.8934], ["B", 0.4256, 0.2832, 0.9492], ["O", 0.1482, 0.7756, 0.3023], ["O", 0.4066, 0.8862, 0.2682], ["B", 0.9233, 0.4474, 0.0654], ["Ti", 0.8468, 0.5499, 0.275], ["O", 0.8618, 0.8026, 0.5481], ["B", 0.6871, 0.6492, 0.8951], ["B", 0.2121, 0.7673, 0.2115], ["B", 0.8794, 0.0633, 0.1012], ["Ti", 0.0063, 0.5078, 0.4668], ["O", 0.3849, 0.6059, 0.6885], ["N", 0.2439, 0.896, 0.9393], ["O", 0.5367, 0.2898, 0.9254], ["N", 0.7691, 0.695, 0.2645], ["O", 0.4176, 0.9936, 0.0393], ["B", 0.3608, 0.6657, 0.1139], ["B", 0.5985, 0.3611, 0.865], ["N", 0.3912, 0.1946, 0.0217], ["O", 0.4545, 0.5995, 0.1236], ["N", 0.4315, 0.2774, 0.4418], ["N", 0.0583, 0.2945, 0.7411], ["O", 0.6205, 0.1869, 0.1166], ["O", 0.9199, 0.25, 0.2474], ["O", 0.5883, 0.7025, 0.7052], ["O", 0.2915, 0.4899, 0.3522], ["B", 0.4032, 0.0553, 0.7856], ["B", 0.8411, 0.3703, 0.4198], ["O", 0.8848, 0.4075, 0.7223], ["O", 0.7926, 0.428, 0.3426], ["N", 0.3322, 0.7208, 0.0177], ["N", 0.9063, 0.6716, 0.9868], ["Ti", 0.3716, 0.4821, 0.7637], ["N", 0.5997, 0.0001, 0.1673], ["B", 0.5228, 0.5485, 0.8747], ["B", 0.6697, 0.0921, 0.1494], ["Ti", 0.1293, 0.2079, 0.8439], ["O", 0.2966, 0.6073, 0.4875], ["B", 0.1695, 0.9935, 0.9548], ["Ti", 0.1676, 0.3769, 0.6561], ["N", 0.5428, 0.4543, 0.8104], ["O", 0.4115, 0.5843, 0.8892], ["B", 0.9431, 0.3252, 0.7692], ["O", 0.8161, 0.871, 0.9016], ["O", 0.5952, 0.5918, 0.9261], ["N", 0.3752, 0.774, 0.8327], ["O", 0.7539, 0.8351, 0.7394], ["O", 0.9063, 0.9673, 0.0563], ["N", 0.5472, 0.335, 0.2701], ["O", 0.3517, 0.963, 0.7807], ["O", 0.4031, 0.7316, 0.386], ["Ti", 0.7222, 0.758, 0.6336], ["O", 0.6568, 0.4229, 0.6408], ["B", 0.2583, 0.8204, 0.0272], ["B", 0.5364, 0.8396, 0.5078], ["B", 0.3543, 0.3144, 0.514], ["B", 0.7508, 0.8238, 0.844], ["O", 0.305, 0.3037, 0.1672], ["B", 0.2977, 0.5062, 0.4535], ["O", 0.3677, 0.1238, 0.2001], ["O", 0.6405, 0.8279, 0.5354], ["O", 0.2233, 0.4257, 0.0431], ["B", 0.8664, 0.764, 0.24], ["B", 0.5597, 0.4256, 0.6966], ["O", 0.0801, 0.4641, 0.5913], ["B", 0.9255, 0.6437, 0.0916], ["O", 0.1627, 0.2973, 0.9404], ["N", 0.2002, 0.8448, 0.126], ["O", 0.3491, 0.3575, 0.9091], ["B", 0.8689, 0.5833, 0.9379], ["O", 0.9478, 0.3381, 0.0843], ["N", 0.72, 0.8191, 0.1175], ["O", 0.7611, 0.2466, 0.9969], ["B", 0.9403, 0.7327, 0.5291], ["B", 0.2404, 0.3953, 0.1421], ["O", 0.0576, 0.8896, 0.4279], ["O", 0.4619, 0.3964, 0.6701], ["B", 0.5982, 0.404, 0.1984], ["O", 0.605, 0.5157, 0.209], ["O", 0.9047, 0.0848, 0.3554], ["B", 0.3323, 0.1918, 0.6843], ["O", 0.8803, 0.8495, 0.2991], ["O", 0.2345, 0.4486, 0.7496], ["O", 0.4193, 0.1191, 0.694], ["Ti", 0.867, 0.8274, 0.0299], ["O", 0.786, 0.6155, 0.628], ["B", 0.1981, 0.4561, 0.3189], ["Ti", 0.4477, 0.7344, 0.6962], ["O", 0.1351, 0.02, 0.0534], ["Ti", 0.7985, 0.4693, 0.6286], ["O", 0.0158, 0.6578, 0.5133], ["B", 0.3077, 0.7091, 0.4422], ["O", 0.6572, 0.3737, 0.1041], ["O", 0.4386, 0.0895, 0.8733], ["N", 0.9328, 0.7425, 0.1462], ["O", 0.1894, 0.4568, 0.2162], ["O", 0.4472, 0.8194, 0.578], ["B", 0.4889, 0.3117, 0.3561], ["O", 0.8596, 0.2587, 0.4215], ["B", 0.9364, 0.2449, 0.1436]]}, "run_times": ["r²SCAN and HSE06 on the channel's crystal in our DFT code (4 atoms): 11 s on 16 vCPUs (Intel Xeon).", "melt, quench and vibrations of the glass with PET-MAD, 6 runs (135 atoms): 2,912 to 3,465 s each on 4 vCPUs (AMD EPYC).", "r²SCAN relaxation of the glass in our DFT code, 6 runs (135 atoms): 243 to 1,146 s each on 16 vCPUs (AMD EPYC, Intel Xeon).", "levels of the glass in our DFT code, once with HSE06 and twice with dielectric-dependent PBE0, 6 runs (135 atoms): 278 to 754 s each on 16 vCPUs (AMD EPYC, Intel Xeon).", "melt and quench of the insulator on the channel with PET-MAD, 10 runs (311 atoms): 881 to 1,618 s each on 16 vCPUs (AMD EPYC, Intel Xeon).", "r²SCAN relaxation of the stack in our DFT code, 10 runs (401 atoms): 342 to 1,033 s each on 16 vCPUs (AMD EPYC, Intel Xeon)."]}